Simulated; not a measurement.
{"formula": "C16H19BrO2S", "space_group": "P-1", "property": "orbital make-up of the electronic states", "method": {"name": "r²SCAN+rVV10, with Löwdin's projections of the states", "program": "our DFT code", "known_error": "In our tests on 61 crystals, our DFT code and VASP agreed within 0.05 eV on a centre and 1 point on a share nine times in ten, but another choice of orbitals often changes a share by 10 to 60% of itself, and typically moves a centre by 0.1 eV, or by 0.3 for an early metal's d and 0.7 for a metal's p."}, "notes": ["Our DFT code projects the states on free atoms' orbitals, made orthogonal by Löwdin's method, and our own script averages over energy, so counts and shares are approximate.", "A shell's centre is the mean energy of the middle 80% of its filled states, over all its element's atoms, and its marks are the means around their 10% and 90% points. Its count includes its share of the bonds, so a formally empty shell has one too.", "What a shell has below the lowest energy that is counted, as in the 2s bands of N, O and F, is left out, so its count can be short.", "Energies are from the valence-band top, and states are counted down to −12 eV. A shell may have gaps between its marks, so its centre is a mean and needn't be a level. Weight in a distant band can pull a mark far out, and the centre too.", "The shares of the highest filled and the lowest empty state are means over any states that are degenerate with them. Those within 0.3 eV can differ, since a flatter band nearby can outweigh that state.", "The rest of the states lies in shells that aren't named, such as most elements' outer s, or in no orbital, as between the atoms.", "These states are calculated without spin–orbit coupling, which would split Br 4p.", "The remaining notes are on the crystal's structure and ground state.", "In a crystal of molecules, the gap in r²SCAN+rVV10 was typically 35 to 45% narrower than by G₀W₀ in our tests."], "values": {"filled_shells": {"C 2p": {"electrons_per_atom": 2.8, "centre_eV": -4.87, "lower_mark_eV": -8.8, "upper_mark_eV": -1.6}, "H 1s": {"electrons_per_atom": 0.7, "centre_eV": -5.09, "lower_mark_eV": -9.4, "upper_mark_eV": -2.4}, "O 2p": {"electrons_per_atom": 4.5, "centre_eV": -3.96, "lower_mark_eV": -8.2, "upper_mark_eV": -0.5}, "S 3p": {"electrons_per_atom": 2.8, "centre_eV": -4.79, "lower_mark_eV": -8.3, "upper_mark_eV": -0.6}, "Br 4p": {"electrons_per_atom": 5.0, "centre_eV": -2.62, "lower_mark_eV": -5.7, "upper_mark_eV": -1.1}}, "shares_within_0.3_eV_of_the_valence_band_top_percent": {"C 2p": 41, "O 2p": 32, "S 3p": 13, "Br 4p": 5, "H 1s": 3, "the rest": 6}, "shares_within_0.3_eV_of_the_conduction_band_bottom_percent": {"C 2p": 83, "H 1s": 7, "O 2p": 4, "S 3p": 1, "the rest": 6}, "shares_of_the_highest_filled_state_percent": {"O 2p": 37, "C 2p": 35, "S 3p": 16, "H 1s": 5, "the rest": 7}, "shares_of_the_lowest_empty_state_percent": {"C 2p": 81, "H 1s": 7, "O 2p": 4, "S 3p": 1, "the rest": 6}}, "structure": {"cell": {"a": 6.406, "b": 11.023, "c": 11.807, "alpha": 103.82, "beta": 101.96, "gamma": 107.85}, "sites": [["C", "2i", 0.0088, 0.1606, 0.4447], ["C", "2i", 0.0113, 0.4531, 0.3231], ["C", "2i", 0.0814, 0.1552, 0.3404], ["C", "2i", 0.1179, 0.8397, 0.1488], ["C", "2i", 0.1384, 0.8461, 0.0238], ["C", "2i", 0.1496, 0.2394, 0.5619], ["C", "2i", 0.151, 0.7148, 0.1712], ["C", "2i", 0.2538, 0.5453, 0.3774], ["C", "2i", 0.3059, 0.2331, 0.3498], ["C", "2i", 0.3664, 0.8395, 0.0096], ["C", "2i", 0.3746, 0.3172, 0.5725], ["C", "2i", 0.3771, 0.7084, 0.1541], ["C", "2i", 0.3977, 0.2284, 0.2431], ["C", "2i", 0.3945, 0.7124, 0.0283], ["C", "2i", 0.4247, 0.5911, 0.3279], ["C", "2i", 0.4439, 0.3133, 0.4675], ["H", "2i", 0.0149, 0.6109, 0.7688], ["H", "2i", 0.0367, 0.6094, 0.6205], ["H", "2i", -0.0038, 0.7607, 0.9523], ["H", "2i", 0.0372, 0.9101, 0.7488], ["H", "2i", 0.0506, 0.1624, 0.8434], ["H", "2i", 0.0067, 0.6246, 0.1072], ["H", "2i", 0.1036, 0.4914, 0.685], ["H", "2i", 0.0906, 0.24, 0.6413], ["H", "2i", 0.1219, 0.9381, 0.0103], ["H", "2i", 0.1466, 0.7156, 0.2633], ["H", "2i", 0.2476, 0.9304, 0.2205], ["H", "2i", 0.2646, 0.162, 0.1578], ["H", "2i", 0.2602, 0.6227, 0.9577], ["H", "2i", 0.3782, 0.8426, 0.9192], ["H", "2i", 0.4699, 0.3284, 0.2349], ["H", "2i", 0.4415, 0.2919, 0.981], ["H", "2i", 0.4625, 0.8093, 0.7445], ["H", "2i", 0.4754, 0.2103, 0.7738], ["H", "2i", 0.5089, 0.9285, 0.0769], ["O", "2i", 0.3307, 0.6029, 0.5022], ["O", "2i", 0.3639, 0.4414, 0.8367], ["S", "2i", 0.4026, 0.5519, 0.1712], ["Br", "2i", 0.3005, 0.9456, 0.5733]], "relaxed_in": "r²SCAN+rVV10", "starting_structure": "a measured one from the Crystallography Open Database"}, "ground_state": {"method": "r²SCAN+rVV10", "program": "our DFT code", "energy_above_hull_meV_per_atom": 163, "magnetic_order": "none"}, "run_times": {"this_property": ["Our DFT code, r²SCAN+rVV10 single point with density of states (78 atoms, 36 k-points, 270-point k-mesh for the density of states): 6.7 min on 16 vCPUs (Intel Xeon)."]}}